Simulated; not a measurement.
{"step": "Al(dmap)Cl2* → Al(dmap)Cl* + Cl*", "abbreviations": {"dmap": "1-dimethylamino-2-propoxide, C5H12NO"}, "face": "NiAl(100)", "about": "Part of a network of reactions for the thermal atomic layer deposition of NiAl on itself. The slab was cut from the crystal at rev-vdW-DF2's lattice (a = 2.881 Å), and is 8.6 Å thick, with its lowest 57% of atoms held and Al outermost. In rev-vdW-DF2 its surface energy is 26% above that of the lowest face that was tried, (110), at chemical potentials midway between those of the film's equilibria with its two neighbouring solids. In rev-vdW-DF2's tests of this slab with Cl, CO and an adatom, a finer k-mesh than the energies' moved an energy of adsorption by up to 0.02 eV (1.4%), a wider cell (where the site was the same) by 0.007 eV (0.4%), and more held layers by 0.03 eV (1.9%), where the percentages are of those energies' mean size.", "method": "Plane-wave PAW DFT in our DFT code. rev-vdW-DF2 made the structures and vibrations, from starts that learned potentials proposed, and r²SCAN+rVV10, optB88-vdW and RPBE are single points on those structures. optB88-vdW is close kin to rev-vdW-DF2, so their agreement shows little, and RPBE has no dispersion, so it binds large fragments too weakly. A star marks what is adsorbed. Each fragment is alone in its cell on a clean face, where a film that grows is crowded and rough. Energies are electronic, with no zero-point energy unless they say so. The slab is Al72Ni54, with its lowest 72 atoms held, in a cell of 1.49 nm² by 27.5 Å, with a dipole correction. Its k-mesh is 2×2 shifted for structures and 3×3 shifted for energies, which are extrapolated from a Gaussian smearing of 0.2 eV. Each energy had a search for lower electronic states. rev-vdW-DF2's also tested for a magnet, and the other methods have spin only where it found one. Wavenumbers are with the slab held still, so by the reduced mass the stretch of a bond to one of its atoms is too low, by up to about half where that atom is much the lighter. Reactants and products are each at their lowest found, and apart, from runs that aren't among those timed here. Free molecules and solids were relaxed in rev-vdW-DF2 too, in cells and meshes of their own, and each method has one cutoff for them and the slab. Atoms count as bonded within 1.22 times the sum of their covalent radii plus 0.1 Å, and hollows of different stacking aren't told apart.", "search": "The learned potential PET-MAD began 18 scans and 40 guesses with the bonds half made, and refined the lowest, which it also tried at 24 other places. Another learned potential climbed from 32 copies of the lowest tops. DFT tried 3 of the lowest paths, and a lower one may exist. Moves between sites and conformers are taken to be faster than the step. One calculator jumped between all these structures, which is the likely cause of any warning on its trajectory's energy.", "known_errors": ["Against 15 barriers of small molecules on Ru, Rh, Ir and NiAl, derived from measurements (three are those of functionals that match molecular beams, one of them RPBE), the mean absolute error was 0.41 eV (46% of the mean size) in rev-vdW-DF2, 0.50 (55%) in r²SCAN+rVV10, 0.35 (39%) in optB88-vdW and 0.16 (18%) in RPBE. On average rev-vdW-DF2 put the 7 from the gas 0.56 eV (77%) too low, the 5 splittings on the surface 0.29 eV (31%) too low and the 3 recombinations 0.28 eV (22%) too high. In rev-vdW-DF2, 29 differences between them of over 0.2 eV (0.87 on average) were 58% off, and 86% had the right sign. So rev-vdW-DF2 missed our pass mark (0.2 eV and 25%, with differences under 50% off and 85% right in sign). RPBE met it. Trends between faces are barely tested. No measured case had a halogen, a precursor or a large ligand, or was on Mo or a silicide.", "In all 26 whole reactions that were checked against tabulated enthalpies (of metal halides, carbonyls and RuO₄), all four methods put the way from the gaseous precursor to the film too far uphill, by a mean 1.6 to 1.9 eV a molecule (47% to 57% of the mean size). Their spread doesn't show this error, and how it's shared among the steps is unknown.", "A random 162 steps were searched again on PET-MAD alone, about three times as hard and from another seed. In rev-vdW-DF2 its top was over 0.1 eV lower (about 14% of a typical barrier) in 24, and that much higher in 11. Only 10 of the lower ones were converged saddles that lead to the products, and those were at most 0.5 eV lower.", "As a test of the program alone, VASP made r²SCAN+rVV10 single points on the same structures for 1099 steps of smaller fragments without spin. Its barriers differed from our DFT code's by a mean 0.004 eV (0.6% of their mean size), and by at most 0.03."], "outcome": "The top is a saddle that was converged on DFT's forces, with a negative curvature along its mode. DFT relaxations from its two sides gave the structures before and after it. Those could stop at 0.05 eV/Å, so either may be a shelf and no true minimum.", "top_above_the_reactants_eV": {"rev-vdW-DF2": 0.06, "r²SCAN+rVV10": 0.07, "optB88-vdW": 0.04, "RPBE": 0.04, "range": "0.03 eV, of values near zero (0.03 eV without RPBE)"}, "top_above_the_free_molecule_eV": {"rev-vdW-DF2": -2.56, "r²SCAN+rVV10": -2.78, "optB88-vdW": -2.65, "RPBE": -0.98, "range": "1.80 eV, 80% of their mean size (0.22 eV without RPBE)", "signs": "agree"}, "reaction_energy_eV": {"rev-vdW-DF2": -0.16, "r²SCAN+rVV10": -0.11, "optB88-vdW": -0.15, "RPBE": -0.26, "range": "0.15 eV, 88% of their mean size (0.05 eV without RPBE)", "signs": "agree"}, "rates": {"about": "By transition-state theory, at kT/h over the highest in free energy of the top and the two sides, with no tunnelling, diffusion or count of equivalent paths. Where two fragments meet, a constant is per site, and is to be multiplied by both coverages. The adsorbate's atoms vibrate harmonically on a rigid slab, with imaginary modes and those under 50 cm⁻¹ raised to that, which understates the entropy of what is loosely bound.", "°C": [200, 300, 400], "forward": {"rev-vdW-DF2_zero_point_change_to_the_top_eV": 0.0, "rev-vdW-DF2_prefactor_over_the_top_at_300_°C_per_s": "2.5e+12", "log10_rate_constant_per_s": {"rev-vdW-DF2": [11.8, 11.9, 12.0], "r²SCAN+rVV10": [11.7, 11.8, 11.9], "optB88-vdW": [12.0, 12.1, 12.1], "RPBE": [12.0, 12.1, 12.2], "range": [0.3, 0.3, 0.3], "range_without_RPBE": [0.3, 0.3, 0.2]}}, "backward": {"rev-vdW-DF2_zero_point_change_to_the_top_eV": 0.01, "rev-vdW-DF2_prefactor_over_the_top_at_300_°C_per_s": "1.1e+12", "log10_rate_constant_per_s": {"rev-vdW-DF2": [9.6, 10.0, 10.3], "r²SCAN+rVV10": [9.9, 10.3, 10.6], "optB88-vdW": [9.8, 10.2, 10.5], "RPBE": [8.7, 9.3, 9.7], "range": [1.2, 1.0, 0.9], "range_without_RPBE": [0.3, 0.3, 0.3]}}, "from_the_gas": {"about": "Of an ideal gas that is trapped at every collision, and then either leaves or takes this step, on 15 sites a nm².", "collisions_per_site_and_s_at_10_Pa": [5700.0, 5200.0, 4800.0], "log10_chance_per_collision": {"rev-vdW-DF2": [0.0, 0.0, 0.0], "r²SCAN+rVV10": [0.0, 0.0, 0.0], "optB88-vdW": [0.0, 0.0, 0.0], "RPBE": [0.0, 0.0, -0.1], "range": [0.0, 0.0, 0.1], "range_without_RPBE": [0.0, 0.0, 0.0]}}}, "in_rev-vdW-DF2": {"apart": {"Al(dmap)Cl2*": "Al to 3 Al; O to 1 Al; Cl to 1 Al (×2)", "Al(dmap)Cl*": "Al to 4 Al; O to 1 Al; Cl to 1 Al", "Cl*": "Cl to 2 Al"}, "along_the_path": {"before": {"eV_against_the_top_on_the_structures_mesh": -0.07, "parting_Al1–Cl22_Å": 2.44, "bonded": "Al to 3 Al; O to 1 Al; Cl to 1 Al (×2)"}, "top": {"eV_against_the_top_on_the_structures_mesh": 0.0, "parting_Al1–Cl22_Å": 3.04, "bonded": "Al to 3 Al; O to 1 Al; Cl to 1 Al (×2)"}, "after": {"eV_against_the_top_on_the_structures_mesh": -0.06, "parting_Al1–Cl22_Å": 3.78, "bonded": "Al to 2 Al; O to 1 Al; Cl to 1 Al (×2)"}}, "at_the_top": {"bonds_to_the_slab_Å": {"Al1–Al(s)": [2.48, 2.97, 3.08], "O8–Al(s)": [1.89], "Cl21–Al(s)": [2.41], "Cl22–Al(s)": [2.27]}, "own_bonds_Å": {"C2–C6": 1.52, "Al1–O8": 1.87, "C6–O8": 1.45, "C6–C9": 1.53, "Al1–N12": 2.06, "C9–N12": 1.49, "N12–C13": 1.48, "N12–C17": 1.49, "Al1–Cl21": 2.36}, "bader_charge_e": -1.6, "bader_charges_e": {"Al1": 1.14, "C2": 0.01, "C6": 0.47, "O8": -1.45, "C9": 0.28, "N12": -1.13, "C13": 0.3, "C17": 0.26, "Cl21": -0.9, "Cl22": -0.85}, "work_function_eV": {"clean": 4.24, "with_it": 2.89}, "largest_move_of_a_slab_atom_Å": 0.16, "wavenumbers_cm-1": "48i 54 61 71 84 101 132 146 150 165 178 207 221 233 246 255 265 271 311 326 376 404 416 489 498 521 606 815 842 903 923 979 1001 1044 1069 1083 1111 1170 1171 1226 1267 1294 1325 1351 1358 1396 1414 1423 1428 1433 1436 1445 1453 1456 2875 2921 2926 2931 2937 2986 2996 3007 3018 3023 3037 3055", "structure_Å": "Al1 0.00 0.00 2.06; C2 -3.51 1.77 3.25; H3 -4.28 1.78 2.47; H4 -2.93 2.70 3.21; H5 -4.03 1.72 4.22; C6 -2.60 0.56 3.10; H7 -3.21 -0.36 3.01; O8 -1.75 0.64 1.93; C9 -1.65 0.47 4.30; H10 -2.19 0.13 5.20; H11 -1.22 1.47 4.49; N12 -0.51 -0.44 4.01; C13 0.55 -0.27 5.03; H14 1.39 -0.93 4.80; H15 0.15 -0.52 6.03; H16 0.90 0.77 5.03; C17 -0.96 -1.86 4.00; H18 -1.39 -2.12 4.98; H19 -1.72 -2.02 3.22; H20 -0.11 -2.51 3.78; Cl21 2.26 0.59 2.39; Cl22 0.06 3.03 2.36; Al(s) 2.15 0.75 -0.01; Al(s) -2.06 0.75 0.07; Al(s) 0.10 -1.41 0.03; Al(s) 0.08 2.86 0.10"}}, "notes": ["Whatever has over nine atoms other than H is in a wider cell than the rest. Each energy is taken against its own cell's clean slab.", "No barrier was sought between the gas and its adsorbed state."], "run_times": ["a search for a fragment's poses with the learned potential PET-MAD (148 atoms): 853 s on 16 vCPUs (AMD EPYC).", "a search for a step's saddles with the learned potential PET-MAD (148 atoms): 1,579 s on 16 vCPUs (AMD EPYC).", "rev-vdW-DF2 search for a saddle and its ends in our DFT code, with the learned potential PET-MAD choosing the steps, 2 runs (148 atoms): 1,795 to 1,998 s each on 16 vCPUs (Intel Xeon).", "rev-vdW-DF2 relaxation of a slab in our DFT code (126 atoms): 69 s on 16 vCPUs (Intel Xeon).", "rev-vdW-DF2 single point on a slab in our DFT code, with a search for lower electronic states, 3 runs (126 to 148 atoms): 41 to 949 s each on 16 vCPUs (AMD EPYC).", "r²SCAN+rVV10 single point on a slab in our DFT code, with a search for lower electronic states, 2 runs (126 to 148 atoms): 311 to 527 s each on 16 vCPUs (Intel Xeon).", "optB88-vdW single point on a slab in our DFT code, with a search for lower electronic states, 2 runs (126 to 148 atoms): 168 to 259 s each on 16 vCPUs (Intel Xeon).", "RPBE single point on a slab in our DFT code, with a search for lower electronic states, 2 runs (126 to 148 atoms): 97 to 196 s each on 16 vCPUs (Intel Xeon).", "searches for saddles and their ends with a learned potential, and not DFT (148 atoms): 21 s on one shared H100.", "rev-vdW-DF2 force constants of an adsorbate by finite differences in our DFT code, 4 runs (148 atoms): 892 to 1,613 s each on 16 vCPUs (AMD EPYC, Intel Xeon)."]}